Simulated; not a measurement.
{"formula": "AgGa2Se4", "space_group": "I-4", "property": "plasma frequency and Fermi velocity", "method": {"name": "r²SCAN+rVV10", "program": "The DFT code and BoltzTraP2 26.3.1", "known_error": "In our tests on 28 metals, its plasma frequencies missed the measured ones by 13% in the median and were mostly too high, most of all in the magnets Fe and FeSn, at 1.7 and 2.6 times the measured."}, "notes": ["BoltzTraP2 interpolated the bands from 168 irreducible k-points. The sums over the Fermi surface are at 300 K, without spin–orbit coupling. The plasma frequency is Drude's, unscreened. All electrons are taken to have one mean free path λ, which isn't calculated. Correlations that make electrons heavier are left out.", "These are the figures of the magnetic order that is given, and can change much with that order."], "caution": "The crystal's structure or ground state is in some doubt; see the notes after the results.", "values": {"plasma_frequency_eV": 1.79, "rms_fermi_velocity_1e5_m_per_s": 1.97, "resistivity_times_mean_free_path_1e-16_ohm_m2": 34.0, "lowest_plasma_frequency_eV": 1.72, "highest_plasma_frequency_eV": 1.82, "resistivity_times_mean_free_path_along_best_axis_1e-16_ohm_m2": 32.1, "resistivity_times_mean_free_path_along_worst_axis_1e-16_ohm_m2": 38.4, "spin_polarisation_of_current_percent": -30}, "structure": {"cell": {"a": 5.826, "c": 10.254}, "sites": [["Ag", "2a", 0, 0, 0], ["Ga", "2b", 0, 0, 0.5], ["Ga", "2c", 0, 0.5, 0.25], ["Se", "8g", 0.2282, 0.2436, 0.637]], "relaxed_in": "r²SCAN+rVV10", "starting_structure": "a calculated one from the Alexandria database"}, "ground_state": {"method": "r²SCAN+rVV10", "program": "dft", "energy_above_hull_meV_per_atom": 84, "magnetic_order": "ferromagnetic", "kind_of_order_is_decided_in_this_method": false}, "notes_on_the_results": {"notes": ["The plasma frequency is 1.82 eV in the ab plane and 1.72 along c, with a root mean square of 1.79.", "The resistivity times λ is 32.1 × 10⁻¹⁶ Ω m² in the ab plane and 38.4 along c, with a harmonic mean of 34.0.", "The mean plasma frequency is 1.06 eV for the majority spin and 1.44 eV for the minority spin, which add in squares. In these sums the two spins have 0.35 and 0.43 states per eV and atom, with root-mean-square velocities of 1.73 and 2.15 × 10⁵ m/s. With one relaxation time, the current's spin polarisation is 30%, in favour of the minority spin.", "The remaining notes are on the crystal's structure and ground state.", "The magnetic order is undecided, since no order with opposed spins was tried. DFT often gives a metal weak moments that the real one lacks, so this one's may not be real."]}, "run_times": {"this_property": ["r²SCAN+rVV10 single point with band energies, 3 runs (7 atoms, 576 k-points, spin-polarised): from 25 s (bands at 67 k-points) to 74 s (bands at 320 k-points) on 16 vCPUs (Intel Xeon), summing to 2.4 min.", "BoltzTraP2, band interpolation and Boltzmann transport, 2 runs (7 atoms, 6 bands): 3 s (67 irreducible k-points) and 4 s (168 irreducible k-points) on 4 vCPUs (AMD EPYC).", "Together these used 39 vCPU-minutes."]}}